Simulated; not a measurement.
{"formula": "BaNiZnGa2", "space_group": "P4/mmm", "property": "electric field gradients and quadrupole couplings", "method": {"name": "r²SCAN", "program": "our DFT code", "known_error": "In our tests on 74 crystals, 83 quadrupole couplings of various elements lay typically 10% from the measured ones, and within 25% four times in five, though small ones can be far off."}, "notes": ["The gradients are for atoms at rest. Vzz is the tensor's principal value of largest size. A coupling is the size of eQVzz/h, for the isotope's tabulated quadrupole moment Q (Stone, IAEA, INDC(NDS)-0833, 2021).", "The gradient at Ni is less sure than the known error says. In our repeats of gradients over 0.3 × 10²¹ V/m² that passed our other checks, our DFT code's and VASP's sizes differed by over a quarter at 17 of 48 sites of Ni and 12 of 44 of Ir, against 4% of all others."], "caution": "Some of these results are doubtful; see the notes after them.", "values": {"sites": {"Ba": {"Vzz_1e21_V_per_m2": -2.19, "asymmetry": 0.0, "isotope": "137Ba", "quadrupole_coupling_size_MHz": 12.5, "highest_NQR_line_MHz": 6.24}, "Ni": {"Vzz_1e21_V_per_m2": -0.83, "asymmetry": 0.0, "isotope": "61Ni", "quadrupole_coupling_size_MHz": 3.23, "highest_NQR_line_MHz": 1.62}, "Zn": {"Vzz_1e21_V_per_m2": -10.4, "asymmetry": 0.0, "isotope": "67Zn", "quadrupole_coupling_size_MHz": 30.7, "highest_NQR_line_MHz": 9.21}, "Ga": {"Vzz_1e21_V_per_m2": -14.3, "asymmetry": 0.02, "Vzz_axis": "at right angles to c (towards a neighbouring Ni)", "isotope": "69Ga", "quadrupole_coupling_size_MHz": 59.2, "highest_NQR_line_MHz": 29.6}}}, "structure": {"cell": {"a": 4.669, "c": 4.792}, "sites": [["Ba", "1a", 0, 0, 0], ["Ni", "1d", 0.5, 0.5, 0.5], ["Zn", "1c", 0.5, 0.5, 0], ["Ga", "2e", 0, 0.5, 0.5]], "relaxed_in": "r²SCAN", "starting_structure": "a calculated one from the Alexandria database"}, "ground_state": {"method": "r²SCAN", "program": "our DFT code", "energy_above_hull_meV_per_atom": 125, "magnetic_order": "none"}, "notes_on_the_results": {"notes": ["Among the atoms of Ga, Vzz lies along 2 different directions.", "By Löwdin's projections, Ga's p orbital along the axis of Vzz holds 0.89 electrons, and the two across it 0.64 each on average. These counts move charge from anions to cations, so they compare only between sites with like neighbours, and to about 0.03 electron. In our tests such counts followed large changes of a gradient, but not always those of about 10%.", "At Ba, Ni and Zn, a coarser mesh of k-points may change the gradient by up to a quarter, or by 0.04 × 10²¹ V/m² where it is small."]}, "run_times": {"this_property": ["Our DFT code, r²SCAN single point with electric field gradients, 2 runs (5 atoms): 16 s (1,764 k-points) and 54 s (3,718 k-points) on 4 vCPUs.", "Our DFT code, r²SCAN single point (5 atoms, 864 k-points): 25 s on 4 vCPUs (Intel Xeon).", "Together these used 6.3 vCPU-minutes."]}}